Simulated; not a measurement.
{"formula": "La5FePb3", "space_group": "P6_3/mcm", "property": "relaxed structure and formation energy", "method": {"name": "r²SCAN", "program": "our DFT code", "known_error": "On magnetic metals in our tests, it missed measured formation enthalpies by 0.08 eV per atom and volumes by 2% on average. Its competing phases and elements may have used any of our builds. Put on one zero, their energies agreed within 0.13 meV per atom in nine of ten, but about one magnetic run in fifty ended in another state."}, "notes": ["A learned potential took the relaxation's first steps, and DFT finished it. No distortion of lower symmetry was looked for, except any that an order of spins or orbitals brings, so the crystal may be unstable against one.", "The values with spin–orbit coupling rest on a further run, with no atom moved and the spins started along c. All the others leave it out. In our tests on six compounds, our DFT code and VASP differed by 0.01 eV per atom on average in the coupling's effect on the formation energy.", "The hull is built from a list of measured and predicted phases of these elements, in the same method. Most of those were relaxed by a learned potential and then loosely by DFT, which in a few left the potential's cell as it was.", "In our tests the cohesive energies of 22 transition metals missed by 0.4 eV per atom on average, and a compound carries its elements' errors in proportion.", "Without spin–orbit coupling, which lowers free atoms of Tl, Pb, Bi and Po, the cohesive energy is too high.", "The states at the Fermi level are averaged over about 0.1 eV.", "A label such as La1 counts that element's sites, in the structure's order.", "The formation energy is relative to double hcp La, ferromagnetic bcc Fe and fcc Pb.", "Our list of phases has no other structure of this formula, so none was compared.", "r²SCAN puts the magnetic metals Cr, Fe and Co too low in energy beside many of their compounds, so one that has been made can seem unstable, most of all where that element is among its competing phases. In our tests, the formation energies of CoSb, Co₂P, Zr₂Co, HfCo₂, FeGe, FeSi and Cr₃Si lay about 0.1 to 0.2 eV per atom above measured ones, but those of Pt's alloys with Cr or Fe (CrPt₃, FePt, FePt₃ and Fe₃Pt) lay about as far below.", "r²SCAN can give a metal moments that are too large, or that the real one lacks, and can choose the wrong order."], "values": {"formation_energy_eV_per_atom": -0.524, "energy_above_hull_meV_per_atom": 142, "cohesive_energy_eV_per_atom": 4.17, "band_gap_eV": 0.0, "states_at_fermi_level_per_eV_per_atom": 0.43, "unenhanced_sommerfeld_coefficient_mJ_per_K2_per_mol_of_atoms": 1.02, "density_g_per_cm3": 7.79, "volume_Å3_per_atom": 32.5, "magnetic_order": "ferromagnetic", "kind_of_order_is_decided_in_this_method": true, "net_moment_μB_per_formula_unit": 1.04, "formation_energy_with_spin_orbit_eV_per_atom": -0.546, "band_gap_with_spin_orbit_eV": 0.0, "states_at_fermi_level_with_spin_orbit_per_eV_per_atom": 0.48, "dimensions_of_bonding": 3, "is_polar": false, "nearest_neighbours_Å": {"La–Fe": 3.0, "La–Pb": 3.33}, "neighbours": {"La1": "6 Pb at 3.49 Å and 8 La (2 at 3.59 and 6 at 4.13 Å)", "La2": "2 Fe at 3.00 Å (73° apart), 5 Pb (2 at 3.33, 1 at 3.50 and 2 at 3.85 Å) and 6 La (4 at 4.13 and 2 at 4.17 Å)", "Fe": "6 La at 3.00 Å [octahedron]", "Pb": "9 La at 3.33 to 3.85 Å"}, "shortest_distances_of_other_pairs_Å": {"Fe–Fe": 3.59}, "lowest_mixture_of_other_formulas": [{"formula": "La2Pb", "space_group": "I4/mmm", "share_of_atoms": 0.5, "formation_energy_eV_per_atom": -0.672, "structure_is_by_analogy": true}, {"formula": "La4Pb3", "space_group": "I-43d", "share_of_atoms": 0.389, "formation_energy_eV_per_atom": -0.848, "structure_is_from": "the Materials Project"}, {"formula": "Fe", "share_of_atoms": 0.111}], "energy_above_that_mixture_meV_per_atom": 142}, "structure": {"cell": {"a": 9.7, "c": 7.178}, "sites": [["La", "4d", "1/3", "2/3", 0], ["La", "6g", 0.2483, 0, 0.25], ["Fe", "2b", 0, 0, 0], ["Pb", "6g", 0.6087, 0, 0.25]], "relaxed_in": "r²SCAN", "before_relaxation": {"source": "a calculated one from the Materials Project", "space_group": "P6_3/mcm", "cell": {"a": 9.675, "c": 7.178}, "sites": [["La", "4d", "1/3", "2/3", 0], ["La", "6g", 0.2306, 0, 0.25], ["Fe", "2b", 0, 0, 0], ["Pb", "6g", 0.5977, 0, 0.25]]}}, "run_times": {"relaxation_and_ground_state": ["Our DFT code, r²SCAN single point, 2 runs (18 atoms): 24 s (96 k-points, light settings) and 46 s (36 k-points, spin-polarised) on 4 vCPUs (AMD EPYC).", "Our DFT code, r²SCAN single point, 10 runs (spin-polarised): from 17 s (18 atoms, 96 k-points, light settings) to 4.2 min (72 atoms, 40 k-points) on 16 vCPUs (AMD EPYC), summing to 12 min.", "Our DFT code, r²SCAN relaxation, 3 runs (spin-polarised): from 61 s (18 atoms, 96 k-points, 6 steps) to 8.3 min (72 atoms, 18 k-points, 7 steps) on 16 vCPUs (AMD EPYC), summing to 11 min.", "Our DFT code, r²SCAN single point with band energies (18 atoms, 175 k-points, bands at 64 k-points, spin-polarised): 80 s on 16 vCPUs (AMD EPYC).", "Our DFT code, r²SCAN single point with density of states (18 atoms, 36 k-points, 288-point k-mesh for the density of states, spin-polarised): 32 s on 16 vCPUs (AMD EPYC).", "Our DFT code, r²SCAN+SOC single point with density of states (18 atoms, 36 k-points, 288-point k-mesh for the density of states): 1.9 min on 16 vCPUs (AMD EPYC).", "Together these used 7.4 vCPU-hours."]}}